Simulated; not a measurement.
{"formula": "ZrVFe4", "space_group": "F-43m", "property": "relaxed structure and formation energy", "method": {"name": "r²SCAN", "program": "dft", "known_error": "On magnetic metals in our tests, it missed measured formation enthalpies by 0.08 eV per atom and volumes by 2% on average. Its competing phases and elements may have used any of our builds. Put on one zero, their energies agreed within 0.13 meV per atom in nine of ten, but about one magnetic run in fifty ended in another state."}, "notes": ["A learned potential took the relaxation's first steps, and DFT finished it. No distortion of lower symmetry was looked for, except any that an order of spins or orbitals brings, so the crystal may be unstable against one.", "The hull is built from a list of measured and predicted phases of these elements, in the same method. Most of those were relaxed by a learned potential and then loosely by DFT, which in a few left the potential's cell as it was.", "In our tests the cohesive energies of 22 transition metals missed by 0.4 eV per atom on average, and a compound carries its elements' errors in proportion.", "The states at the Fermi level are averaged over about 0.1 eV.", "The formation energy is relative to ω-Zr (lower in r²SCAN than its usual form), bcc V and ferromagnetic bcc Fe.", "Our list of phases has no other structure of this formula, so none was compared.", "r²SCAN puts the magnetic metals Cr, Fe and Co too low in energy beside many of their compounds, so one that has been made can seem unstable, most of all where that element is among its competing phases. In our tests, the formation energies of CoSb, Co₂P, Zr₂Co, HfCo₂, FeGe, FeSi and Cr₃Si lay about 0.1 to 0.2 eV per atom above measured ones, but those of Pt's alloys with Cr or Fe (CrPt₃, FePt, FePt₃ and Fe₃Pt) lay about as far below.", "r²SCAN can give a metal moments that are too large, or that the real one lacks, and can choose the wrong order."], "values": {"formation_energy_eV_per_atom": -0.077, "energy_above_hull_meV_per_atom": 86, "cohesive_energy_eV_per_atom": 4.91, "band_gap_eV": 0.0, "states_at_fermi_level_per_eV_per_atom": 1.04, "unenhanced_sommerfeld_coefficient_mJ_per_K2_per_mol_of_atoms": 2.45, "density_g_per_cm3": 7.3, "volume_Å3_per_atom": 13.85, "magnetic_order": "ferrimagnetic", "kind_of_order_is_decided_in_this_method": true, "net_moment_μB_per_formula_unit": 5.91, "dimensions_of_bonding": 3, "is_polar": false, "nearest_neighbours_Å": {"Fe–Fe": 2.44, "V–Fe": 2.87, "Zr–Fe": 2.87}, "neighbours": {"Zr": "12 Fe at 2.87 Å and 4 V at 3.00 Å", "V": "12 Fe at 2.87 Å and 4 Zr at 3.00 Å", "Fe": "6 Fe (3 at 2.44 and 3 at 2.46 Å), 3 V at 2.87 Å and 3 Zr at 2.87 Å [icosahedron]"}, "lowest_mixture_of_other_formulas": [{"formula": "VFe2", "space_group": "I4/mmm", "share_of_atoms": 0.5, "formation_energy_eV_per_atom": -0.127, "structure_is_by_analogy": true}, {"formula": "ZrFe2", "space_group": "Fd-3m", "share_of_atoms": 0.5, "formation_energy_eV_per_atom": -0.199, "structure_is_from": "the Materials Project"}], "energy_above_that_mixture_meV_per_atom": 86}, "structure": {"cell": {"a": 6.927}, "sites": [["Zr", "4a", 0, 0, 0], ["V", "4c", 0.25, 0.25, 0.25], ["Fe", "16e", 0.6243, 0.6243, 0.6243]], "relaxed_in": "r²SCAN", "before_relaxation": {"source": "a calculated one from the Alexandria database", "space_group": "F-43m", "cell": {"a": 6.851}, "sites": [["Zr", "4a", 0, 0, 0], ["V", "4c", 0.25, 0.25, 0.25], ["Fe", "16e", 0.6245, 0.6245, 0.6245]]}}, "run_times": {"relaxation_and_ground_state": ["The learned potential PET-OMat, first guess at the structure, which DFT may not use (6 atoms): 13 s on 4 vCPUs (Intel Xeon).", "r²SCAN single point (6 atoms, 5×5×5 k-mesh, spin-polarised): 42 s on 4 vCPUs (AMD EPYC).", "r²SCAN relaxation (6 atoms, 8×8×8 k-mesh, spin-polarised, 5 steps): 17 s on 4 vCPUs (Intel Xeon).", "r²SCAN relaxation (12 atoms, 256 k-points, spin-polarised, 5 steps): 50 s on 16 vCPUs (Intel Xeon).", "r²SCAN single point, 13 runs: from 6 s (6 atoms, 8×8×8 k-mesh, light settings) to 33 s (6 atoms, 8×8×8 k-mesh, spin-polarised, light settings) on 4 vCPUs, summing to 3.7 min.", "r²SCAN single point, 2 runs (12 atoms, spin-polarised): 15 s (500 k-points) and 17 s (256 k-points, light settings) on 16 vCPUs (AMD EPYC).", "r²SCAN single point with band energies (6 atoms, 10×10×10 k-mesh, bands at 108 k-points, spin-polarised): 21 s on 4 vCPUs (AMD EPYC).", "Together these used 43 vCPU-minutes."]}}